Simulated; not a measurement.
{"formula": "Rb2Mg2TeO6", "space_group": "C2/m", "property": "electric field gradients and quadrupole couplings", "method": {"name": "r²SCAN", "program": "dft", "known_error": "In our tests on 74 crystals, 83 quadrupole couplings of various elements lay typically 10% from the measured ones, and within 25% four times in five, though small ones can be far off."}, "notes": ["The gradients are for atoms at rest. Vzz is the tensor's principal value of largest size. A coupling is the size of eQVzz/h, for the isotope's tabulated quadrupole moment Q (Stone, IAEA, INDC(NDS)-0833, 2021). A site's number counts its element's sites in the structure's order.", "Spin–orbit coupling is left out, which can move the gradients at and beside Te. In our tests it moved some heavy elements' by next to nothing, and Bi's in Bi₂Se₃ by over half.", "The remaining notes are on the crystal's structure and ground state.", "The gap in r²SCAN is typically 20 to 30% too narrow, by our tests."], "structure": {"cell": {"a": 5.399, "b": 9.236, "c": 6.832, "beta": 107.68}, "sites": [["Rb", "4g", 0, 0.1713, 0], ["Mg", "4h", 0, 0.3347, 0.5], ["Te", "2c", 0, 0, 0.5], ["O", "4i", 0.2464, 0, 0.3427], ["O", "8j", 0.2121, 0.1547, 0.6614]], "relaxed_in": "r²SCAN", "starting_structure": "a calculated one from the Alexandria database"}, "values": {"sites": {"Rb": {"Vzz_1e21_V_per_m2": -13.5, "asymmetry": 0.16, "isotope": "87Rb", "quadrupole_coupling_size_MHz": 43.7, "highest_NQR_line_MHz": 21.9}, "Mg": {"Vzz_1e21_V_per_m2": 1.22, "asymmetry": 0.31, "Vzz_axis": "at 68° to its shortest bond (to O)", "isotope": "25Mg", "quadrupole_coupling_size_MHz": 5.85, "highest_NQR_line_MHz": 1.72}, "Te": {"Vzz_1e21_V_per_m2": 3.42, "asymmetry": 0.25}, "O1": {"Vzz_1e21_V_per_m2": 10.6, "asymmetry": 0.06, "isotope": "17O", "quadrupole_coupling_size_MHz": 6.56, "highest_NQR_line_MHz": 1.97}, "O2": {"Vzz_1e21_V_per_m2": 10.6, "asymmetry": 0.07, "isotope": "17O", "quadrupole_coupling_size_MHz": 6.54, "highest_NQR_line_MHz": 1.96}}}, "ground_state": {"method": "r²SCAN", "program": "dft", "energy_above_hull_meV_per_atom": 0, "magnetic_order": "none"}, "run_times": {"this_property": ["r²SCAN single point with electric field gradients (11 atoms, 245 k-points): 21 s on 4 vCPUs (AMD EPYC)."]}}